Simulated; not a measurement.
{"formula": "Ba4Au3Ge20", "space_group": "Pm-3n", "property": "sound speeds, the Debye temperature, and rough estimates of the thermal conductivity", "method": {"name": "Christoffel's equation for sound, starting from the crystal as relaxed in rVV10", "program": "VASP 6.6.1", "in_general": "The elastic constants, from strained cells in the ground state's own method, give the speeds and the Debye temperature. Cahill's model gives the conductivity of a glass, and Slack's formula a rough one for the crystal, with no scattering calculated and the anharmonicity guessed from Poisson's ratio. In our test on 51 measured crystals, with r²SCAN's elastic constants, Slack's was typically off by a factor of 2.6, either way. The ground state's own program gives the stresses. Our own scripts fit the elastic constants to them, and apply the published formulas."}, "caution": "Some of these results are doubtful; see the notes after them.", "values": {"longitudinal_sound_speed_of_a_polycrystal_in_km/s": null, "shear_sound_speed_of_a_polycrystal_in_km/s": null, "Debye_mean_of_the_sound_speeds_in_km/s": null, "highest_sound_speed_in_any_direction_in_km/s": null, "lowest_sound_speed_in_any_direction_in_km/s": null, "acoustic_impedance_of_a_polycrystal_in_MRayl": null, "Debye_temperature_from_the_elastic_constants_in_K": null, "least_lattice_thermal_conductivity_at_300_K_by_Cahill's_model_in_W/(m_K)": null, "lattice_thermal_conductivity_at_300_K_by_Slack's_formula_in_W/(m_K)": null}, "structure": {"cell": {"a": 11.06}, "sites": [["Ba", "2a", 0, 0, 0], ["Ba", "6c", 0.25, 0, 0.5], ["Au", "6d", 0.25, 0.5, 0], ["Ge", "16i", 0.183, 0.183, 0.183], ["Ge", "24k", 0, 0.1163, 0.3093]], "relaxed_in": "rVV10", "starting_structure": "a calculated one from the Materials Project"}, "notes_on_the_results": {"notes": ["Sound, from the elastic constants by VASP's rVV10: not settled, since a strained cell's calculation failed."]}, "run_times": {"this_calculation": ["The learned potential PET-OMat, finite-difference Hessian to precondition DFT's relaxation (54 atoms): 14 s on 4 vCPUs (AMD EPYC).", "VASP, rVV10 relaxation in a fixed cell for the elastic constants, unfinished (54 atoms, 6×6×6 k-mesh): 10 h on 32 vCPUs (AMD EPYC).", "Together these used 320 vCPU-hours."]}}